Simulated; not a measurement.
{"formula": "BaCoSbO5", "space_group": "C2/c", "property": "lattice thermal conductivity", "of": {"temperature_K": 300}, "method": {"name": "harmonic phonons by finite displacements in r²SCAN+U", "program": "Our DFT code for the forces and phonopy 4.13 for the interpolation, with our own scripts for the force constants and sums", "known_error": "In our tests of r²SCAN, 11 of 136 crystals with a measured structure had an imaginary mode, and in 7 crystals whose lowest mode was at 20i to 73i cm⁻¹, VASP's lay within 9 cm⁻¹ of it."}, "notes": ["The values leave out spin–orbit coupling.", "The remaining notes are on the crystal's structure and ground state.", "In our tests on oxides, the gap in r²SCAN with a U missed measured ones by 0.5 eV on average, and was about as often too wide as too narrow.", "r²SCAN+U can choose the wrong magnetic order, or give one to a crystal that really has none."], "values": {"conductivity_W_per_m_K": null}, "structure": {"cell": {"a": 6.879, "b": 9.625, "c": 7.419, "beta": 111.55}, "sites": [["Ba", "4e", 0, 0.3358, 0.25], ["Co", "4e", 0, 0.6866, 0.25], ["Sb", "4a", 0, 0, 0], ["O", "4e", 0, 0.0643, 0.25], ["O", "8f", 0.088, 0.1909, 0.5964], ["O", "8f", 0.1975, 0.4331, 0.9192]], "relaxed_in": "r²SCAN+U (U = 2.3 eV on Co)", "starting_structure": "a calculated one from the Alexandria database"}, "ground_state": {"method": "r²SCAN+U", "program": "our DFT code", "energy_above_hull_meV_per_atom": 75, "magnetic_order": "antiferromagnetic"}, "notes_on_the_results": {"notes": ["No conductivity was calculated, since the Boltzmann equation needs every phonon to be real.", "There are imaginary modes at 1 of the 6 wavevectors that were calculated. The lowest calculated mode is 15i cm⁻¹ at Γ. It has 48% of its kinetic energy on Ba, 35% on O and 17% on Co. O moves furthest. So the crystal would probably distort at 0 K, unless zero-point motion prevents it. Heat can make such a structure stable, which harmonic phonons can't show. The interpolation between the waves goes down to 41i cm⁻¹, which may be its own error."]}, "run_times": {"this_property": ["Our DFT code, r²SCAN+U single point, 122 runs (spin-polarised): from 27 s (32 atoms, 64 k-points) to 2.2 min (64 atoms, 32 k-points) on 16 vCPUs, summing to 2.5 h.", "Our DFT code, PBEsol+U single point, 2 runs (32 atoms, 24 k-points, spin-polarised): 32 to 35 s each on 4 vCPUs (AMD EPYC).", "Our DFT code, PBEsol+U single point (32 atoms, 90 k-points, spin-polarised): 35 s on 16 vCPUs (AMD EPYC).", "Our DFT code, PBEsol+U search for the lowest filling of the orbitals (32 atoms, 8 k-points, spin-polarised, light settings): 97 s on 4 vCPUs (AMD EPYC).", "Our DFT code, PBEsol+U relaxation (32 atoms, 24 k-points, spin-polarised, 5 steps): 17 s on 16 vCPUs (AMD EPYC).", "Our DFT code, PBEsol+U single point with band energies, 2 runs (32 atoms, 90 k-points, spin-polarised): 44 s (bands at 34 k-points) and 60 s (bands at 70 k-points) on 16 vCPUs (AMD EPYC).", "Our DFT code, PBEsol+U DFPT permittivity and Born charges with their ground state (32 atoms, 48 k-points, further k-points of its own for the field's response, spin-polarised): 4.2 min on 16 vCPUs (AMD EPYC).", "phonopy, phonon spectrum and thermal properties from given force constants (16 atoms): 4 s on 4 vCPUs (AMD EPYC).", "phonopy, phonon density of states from given force constants (16 atoms): 2 s on 4 vCPUs (AMD EPYC).", "Together these used 43 vCPU-hours."]}}